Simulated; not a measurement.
{"formula": "HfCuGe2", "space_group": "P4/nmm", "property": "surface energy and work function", "of": {"face": "(1 0 0)", "termination": "HfCuGe2, with HfCuGe2 at 1.88 Å beneath it as cut"}, "method": {"name": "r²SCAN on a slab", "program": "dft", "known_error": "In our r²SCAN tests, work functions were 0.2 eV too low on average and up to 0.7 (37 faces of 16 crystals), and five elements' mean surface energies within 21% of measurement; compounds' are untested."}, "notes": ["The surface stress is rough: in our test on one face of a metal, it went from 0.8 to 1.9 N/m with the mesh and the thickness.", "The slab is bare and stoichiometric. A learned potential (PET-OMat) chose its cut and starting positions, from which r²SCAN relaxed it. A reconstruction may have been missed, and no other thickness was tried.", "The values leave out spin–orbit coupling."], "values": {"surface_energy_J_per_m2": 1.79, "work_function_eV": 4.48, "tensile_surface_stress_averaged_over_directions_N_per_m": 1.2, "outer_atoms_move_out_from_slab_middle_A": {"Hf": -0.17, "Cu": -0.1, "Ge": 0.08}}, "structure": {"origin_choice": 2, "cell": {"a": 3.766, "c": 9.101}, "sites": [["Hf", "2c", 0.25, 0.25, 0.2627], ["Cu", "2a", 0.75, 0.25, 0], ["Ge", "2b", 0.75, 0.25, 0.5], ["Ge", "2c", 0.25, 0.25, 0.8258]], "relaxed_in": "r²SCAN", "starting_structure": "a calculated one from the Materials Project", "slab": {"atoms": 24, "thickness_A": 11.3, "surface_cell": {"a": 3.77, "b": 9.1, "gamma": 90.0}}}, "ground_state": {"method": "r²SCAN", "program": "dft", "energy_above_hull_meV_per_atom": 0, "magnetic_order": "none"}, "notes_on_the_results": {"notes": ["The cut breaks 17.5 Hf–Ge (2.78 to 2.87 Å), 5.8 Cu–Cu (2.66 Å), 5.8 Cu–Ge (2.46 Å), 5.8 Ge–Ge (2.66 Å) and 5.8 Hf–Cu (3.04 Å) bonds per nm², for the two new faces together."]}, "run_times": {"this_property": ["The learned potential PET-OMat, first guess at the structure, which DFT may not use (8 atoms): 9 s on 4 vCPUs (Intel Xeon).", "The learned potential PET-OMat, screening and relaxations of candidate slabs, 3 runs (at most 112 atoms): from 20 s (1 face) to 2.0 min (12 faces) on 16 vCPUs, summing to 2.9 min.", "r²SCAN relaxation in a fixed cell, 4 runs (cell with vacuum): from 24 s (16 atoms, 100 k-points, 5 steps) to 85 s (40 atoms, 28 k-points, 5 steps) on 16 vCPUs (AMD EPYC), summing to 3.3 min.", "r²SCAN single point, 5 runs: from 19 s (16 atoms, 225 k-points, cell with vacuum) to 83 s (40 atoms, 66 k-points, cell with vacuum) on 16 vCPUs (AMD EPYC), summing to 3.9 min.", "r²SCAN single point, 3 runs (8 atoms): from 30 s (1,800 k-points) to 97 s (1,914 k-points) on 4 vCPUs (AMD EPYC), summing to 2.9 min.", "Together these used 2.9 vCPU-hours.", "These runs were for 4 cuts of its faces together."]}}